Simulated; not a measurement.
{"formula": "Rb4AuCl3", "space_group": "Cmmm", "property": "relaxed structure and formation energy", "method": {"name": "r²SCAN+rVV10", "program": "our DFT code"}, "notes": ["A learned potential took the relaxation's first steps, and DFT finished it. No distortion of lower symmetry was looked for, except any that an order of spins or orbitals brings, so the crystal may be unstable against one.", "The values with spin–orbit coupling rest on a further run, with no atom moved. All the others leave it out. In our tests on six compounds, our DFT code and VASP differed by 0.01 eV per atom on average in the coupling's effect on the formation energy.", "The hull is built from a list of measured and predicted phases of these elements, in the same method. Most of those were relaxed by a learned potential and then loosely by DFT, which in a few left the potential's cell as it was.", "In our tests the cohesive energies of 22 transition metals missed by 0.4 eV per atom on average, and a compound carries its elements' errors in proportion.", "A label such as Rb1 counts that element's sites, in the structure's order.", "The formation energy is relative to bcc Rb, fcc Au and Cl₂ molecules.", "Our list of phases has no other structure of this formula, so none was compared.", "In our tests on compounds of Rh, Ir, Pd, Pt or Au with oxygen or a halogen, the gap in r²SCAN+rVV10 was typically 30 to 50% narrower than HSE06's, which may itself be too wide.", "With spin–orbit coupling a gap in r²SCAN+rVV10 is usually too narrow, so it needn't be nearer the real one than the gap without."], "values": {"formation_energy_eV_per_atom": -1.737, "energy_above_hull_meV_per_atom": 39, "cohesive_energy_eV_per_atom": 3.12, "band_gap_eV": 3.69, "gap_is_direct": true, "least_direct_gap_eV": 3.69, "density_g_per_cm3": 3.69, "volume_Å3_per_atom": 36.32, "magnetic_order": "none", "formation_energy_with_spin_orbit_eV_per_atom": -1.72, "band_gap_with_spin_orbit_eV": 3.59, "least_direct_gap_with_spin_orbit_eV": 3.59, "dimensions_of_bonding": 3, "is_polar": false, "nearest_neighbours_Å": {"Rb–Cl": 3.25, "Rb–Au": 3.37}, "neighbours": {"Rb1": "4 Cl (2 at 3.25 and 2 at 3.31 Å) and 2 Au at 3.38 Å [RbCl₄, with angles of 91, 92 and 177°]", "Rb2": "5 Cl (1 at 3.26 and 4 at 3.31 Å) and 1 Au at 3.37 Å", "Au": "6 Rb (2 at 3.37 and 4 at 3.38 Å) [octahedron]", "Cl1": "6 Rb (4 at 3.25 and 2 at 3.26 Å)", "Cl2": "6 Rb at 3.31 Å"}, "lowest_mixture_of_other_formulas": [{"formula": "RbCl", "space_group": "Pm-3m", "share_of_atoms": 0.75, "formation_energy_eV_per_atom": -2.282, "structure_is_from": "the Materials Project"}, {"formula": "RbAu", "space_group": "Cmcm", "share_of_atoms": 0.25, "formation_energy_eV_per_atom": -0.26, "structure_is_from": "Alexandria"}], "energy_above_that_mixture_meV_per_atom": 39}, "structure": {"cell": {"a": 9.409, "b": 13.249, "c": 4.661}, "sites": [["Rb", "4g", 0.2405, 0, 0], ["Rb", "4j", 0, 0.2457, 0.5], ["Au", "2c", 0.5, 0, 0.5], ["Cl", "2d", 0, 0, 0.5], ["Cl", "4e", 0.25, 0.25, 0]], "relaxed_in": "r²SCAN+rVV10", "before_relaxation": {"source": "a calculated one from the Alexandria database", "space_group": "Cmmm", "cell": {"a": 9.67, "b": 13.612, "c": 4.785}, "sites": [["Rb", "4g", 0.2391, 0, 0], ["Rb", "4j", 0, 0.2451, 0.5], ["Au", "2c", 0.5, 0, 0.5], ["Cl", "2d", 0, 0, 0.5], ["Cl", "4e", 0.25, 0.25, 0]]}}, "notes_on_the_results": {"notes": ["The RbCl in the mixture lies 5 meV per atom below its usual form, which is in space group Fm-3m (COD 9009736).", "The RbAu in the mixture lies 20 meV per atom below a measured form, which is in space group Pm-3m (COD 1517938).", "The relaxed crystal is itself among the listed phases, one from Alexandria.", "No moments survive from a start with parallel spins.", "The band gap is direct, at the zone-boundary point k = (0, 0, 0.5). The valence bands are as high at the zone-boundary point k = (0.5, 0.5, 0.5), to within 0.01 eV. Here k is in the reciprocal axes of the conventional cell."], "on_the_method": {"known_error": "On compounds with a large volume per atom in our tests, it missed measured formation enthalpies by 0.06 eV per atom and volumes by 1.7% on average. Its competing phases and elements may have used any of our builds. Put on one zero, their energies agreed within 0.13 meV per atom in nine of ten, but about one magnetic run in fifty ended in another state."}}, "run_times": {"relaxation_and_ground_state": ["The learned potential PET-MAD, first guess at the structure, which DFT may not use (8 atoms): 12 s on 4 vCPUs (Intel Xeon).", "Our DFT code, r²SCAN+rVV10 single point, 2 runs (8 atoms): 5 s (24 k-points) and 18 s (32 k-points, spin-polarised) on 4 vCPUs (Intel Xeon).", "Our DFT code, r²SCAN+rVV10 relaxation (8 atoms, 32 k-points, 5 steps): 17 s on 4 vCPUs (Intel Xeon).", "Our DFT code, r²SCAN+rVV10 relaxation (8 atoms, 128 k-points, 2 steps): 9 s on 16 vCPUs (Intel Xeon).", "Our DFT code, r²SCAN+rVV10 single point with band energies (8 atoms, 32 k-points, bands at 79 k-points): 4 s on 16 vCPUs (Intel Xeon).", "Our DFT code, r²SCAN+rVV10 single point with band energies, 2 runs (8 atoms, 32 k-points): 18 s (bands at 59 k-points) and 23 s (bands at 42 k-points) on 4 vCPUs (Intel Xeon).", "Our DFT code, r²SCAN+rVV10+SOC single point with band energies, 2 runs (8 atoms, 24 k-points): 9 s (bands at 11 k-points) and 9 s (with a search for the band edges over many further k-points) on 16 vCPUs (Intel Xeon).", "Together these used 14 vCPU-minutes."]}}